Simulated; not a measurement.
{"formula": "Mn7ZnN2", "space_group": "P4/mmm", "property": "surface energy and work function", "of": {"face": "(1 0 1)", "termination": "half a plane of MnZn, with Mn2N at 0.88 Å beneath it as cut"}, "method": {"name": "r²SCAN on a slab", "program": "dft", "known_error": "In our r²SCAN tests on four faces of Fe and Ni, work functions were 0.25 to 1.0 eV too low, and Fe's mean surface energy matched measurement; other magnets' are untested."}, "notes": ["The slab was started in the crystal's magnetic order, and no other was tried at the face.", "The surface stress is rough: in our test on one face of a metal, it went from 0.8 to 1.9 N/m with the mesh and the thickness.", "The moments are sizes, for each element's outermost atoms, however deep those lie. Each is within a sphere whose radius is about 0.4 of its atom's shortest bond, so a change in that bond at the face changes the value by that alone.", "The cut leaves half of one plane on each side, and a face that ends in a whole plane can have very different values.", "The slab is bare and stoichiometric. A learned potential (PET-OMat) chose its cut and starting positions, from which r²SCAN relaxed it. A reconstruction may have been missed, and no other thickness was tried.", "The remaining notes are on the crystal's structure and ground state.", "r²SCAN can give a metal moments that are too large, or that the real one lacks, and can choose the wrong order.", "r²SCAN's large moments on Mn made several metals' volumes over 5% too large in our tests."], "values": {"surface_energy_J_per_m2": 1.78, "work_function_eV": 4.09, "tensile_surface_stress_averaged_over_directions_N_per_m": 1.3, "outer_atoms_move_out_from_slab_middle_A": {"Mn": 0.03, "Zn": -0.3}, "moment_within_spheres_of_topmost_atoms_μB": {"Mn": 3.55}, "their_moment_within_spheres_in_the_crystal_μB": {"Mn": 1.34}}, "structure": {"cell": {"a": 3.967, "c": 7.715}, "sites": [["Mn", "1a", 0, 0, 0], ["Mn", "1b", 0, 0, 0.5], ["Mn", "1c", 0.5, 0.5, 0], ["Mn", "4i", 0, 0.5, 0.2371], ["Zn", "1d", 0.5, 0.5, 0.5], ["N", "2g", 0, 0, 0.2471]], "relaxed_in": "r²SCAN", "starting_structure": "a calculated one, made by putting other elements into a structure from the Materials Project or the Crystallography Open Database and relaxing it with the learned potential PET-OMat", "slab": {"atoms": 60, "thickness_A": 10.6, "surface_cell": {"a": 7.93, "b": 8.68, "gamma": 90.0}}}, "ground_state": {"method": "r²SCAN", "program": "dft", "energy_above_hull_meV_per_atom": 0, "magnetic_order": "ferrimagnetic"}, "notes_on_the_results": {"notes": ["The cut breaks 40.7 Mn–Mn (2.70 to 2.84 Å), 17.4 Mn–Zn (2.80 to 2.84 Å) and 8.7 Mn–N (1.91 to 1.98 Å) bonds per nm², for the two new faces together.", "Another cut of this face gives 1.73 J/m², as the mean of its two sides.", "Another cut of this face gives 1.74 J/m², as the mean of its two sides."]}, "run_times": {"this_property": ["The learned potential PET-OMat, first guess at the structure, which DFT may not use (10 atoms): 8 s on 4 vCPUs (Intel Xeon).", "The learned potential PET-OMat, screening and relaxations of candidate slabs, 3 runs (at most 96 atoms): from 29 s (1 face) to 3.1 min (12 faces) on 16 vCPUs (AMD EPYC), summing to 4.6 min.", "r²SCAN relaxation in a fixed cell (20 atoms, 100 k-points, spin-polarised, cell with vacuum, 5 steps): 5 s on one H100 GPU.", "r²SCAN relaxation in a fixed cell, 4 runs (spin-polarised, cell with vacuum, 6 steps): from 1.7 min (30 atoms, 50 k-points) to 6.8 min (60 atoms, 25 k-points) on 16 vCPUs (Intel Xeon), summing to 14 min.", "r²SCAN single point, 4 runs (spin-polarised): from 63 s (10 atoms, 1,764 k-points) to 5.2 min (30 atoms, 98 k-points, cell with vacuum) on 4 vCPUs (Intel Xeon), summing to 14 min.", "r²SCAN single point, 5 runs (spin-polarised): from 83 s (10 atoms, 1,862 k-points) to 5.5 min (60 atoms, 49 k-points, cell with vacuum) on 16 vCPUs (Intel Xeon), summing to 14 min.", "Together these used 9.5 vCPU-hours and 5 s of an H100.", "These runs were for 5 cuts of its faces together."]}}